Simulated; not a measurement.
{"formula": "Nd2TeS2", "space_group": "P-3m1", "property": "Bader charges", "method": {"name": "r²SCAN+rVV10, with Bader's analysis of the density", "program": "our DFT code", "known_error": "In our tests on ten compounds of lanthanides with 4f in the core, our DFT code's charge on the lanthanide was 0.03 to 0.08 e higher than VASP's, and no other element's differed by more."}, "notes": ["A Bader charge is not an oxidation state: in a salt it's usually smaller, and in an alloy it also counts how the atoms share the space.", "Our own script averages the atoms' charges, and gives any maximum of the density on a bond between two like atoms of a non-metal or metalloid to those atoms.", "The values leave out spin–orbit coupling.", "The remaining notes are on the crystal's structure and ground state.", "Nd is calculated as trivalent, with its 4f electrons held in the core, so their moment and levels are left out. Its PAW file is pslibrary's, regenerated with an added f projector that was set by agreement with VASP.", "The gap in r²SCAN+rVV10 is typically 20 to 30% too narrow, by our tests.", "The ground state's values with spin–orbit coupling are our DFT code's without it, plus the changes that VASP finds in r²SCAN, since our DFT code can't add it with our PAW files that hold 4f electrons in the core."], "structure": {"cell": {"a": 4.629, "c": 7.744}, "sites": [["Nd", "2d", "1/3", "2/3", 0.2662], ["Te", "1a", 0, 0, 0], ["S", "2d", "1/3", "2/3", 0.6353]], "relaxed_in": "r²SCAN+rVV10", "starting_structure": "a measured one from the Crystallography Open Database"}, "values": {"mean_charges_e": {"Nd": 1.91, "Te": -1.26, "S": -1.28}, "mean_basin_volumes_Å3": {"Nd": 20.1, "Te": 44.3, "S": 29.6}}, "ground_state": {"method": "r²SCAN+rVV10", "program": "our DFT code", "energy_above_hull_meV_per_atom": 2, "magnetic_order_without_4f_moments": "none"}, "run_times": {"this_property": ["Our DFT code, r²SCAN+rVV10 single point with Bader charges (5 atoms, 320 k-points): 10 s on 4 vCPUs (AMD EPYC)."]}}